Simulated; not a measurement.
{"material": "PdSn₃ with Co on 1 of 8 Pd sites", "family": "alloyed compounds of solder joints and wire bonds", "design": {"compound": "PdSn3", "pad_additive": "Co", "pad_percent": 10, "solder_additive": "none", "solder_percent": 10}, "formula": "Pd7CoSn24", "started_from": "a measured structure of the plain compound (Solid State Sciences 6, 147, 2004; Crystallography Open Database 1536193)", "space_group_of_that_start": "Cmce", "method": "r²SCAN, at 0 K, with the cell and atoms relaxed and without spin–orbit coupling", "check_against_measurements": {"summary": "For plain compounds the change of volume passed its check against diffraction, where differences between two missed by 1.6 percentage points (root mean square, 106 crystals), or 2.1 for those of Fe and Co (19). So did an additive's effect on it in alloys without Fe or Co, missing by 0.8 in 10 series. The heat was compared with calorimetry on 52 crystals, and on 11 additions, whose effects it missed by 3.7 kJ for each mole of atoms, against a bar of 2.5, and the energy above rivals is unchecked.", "properties": {"change of volume": {"bar": "missed, with an error in an additive's effect of 1.01 percentage points in alloys with Fe or Co, the only ones that missed, against a bar of 1 and 1.7 for predicting no change", "least_change_taken_as_resolved": "2.2 percentage points"}, "heat of reaction": {"bar": "missed, with an error in a change of 11 kJ for each mole of atoms, against a bar of 8 and 27 for predicting no change", "least_change_taken_as_resolved": "11.1 kJ/mol of atoms"}}}, "warnings": "The compound is in the lowest of the ordered structures that were tried, which isn't always the one that is known, and it may form only when hot or under pressure. Most measured compounds of Cu, Ni, Fe and Co give out more heat than is calculated, so a positive heat needn't mean that one doesn't form. The rivals are the elements and a list of binary compounds, calculated in the same way, with no solid solutions or ternary compounds. Phonons aren't tested.", "volume_change_on_forming_from_the_solid_elements_percent": -6.68, "heat_of_formation_kJ_per_mole_of_atoms": -25.3, "energy_above_its_rivals_kJ_per_mole_of_atoms": 1.33, "rivals_lowest_mixture_by_shares_of_the_atoms": {"Sn": 0.281, "CoSn": 0.062, "PdSn2": 0.656}, "largest_move_of_an_atom_on_relaxing_angstrom": 0.14, "largest_strain_of_the_cells_shape_percent": 0.6, "passes_the_test_of_stability": true, "test_of_stability": "On relaxing, no atom moves by over 0.6 Å and the cell's shape strains by at most 12%. The crystal also lies at most 5 kJ for each mole of atoms above its rivals, or, if the compound without additives already lies above its own rivals, at most 5 kJ more than that.", "volume_cubic_angstrom_per_atom": 22.648, "density_g_per_cm3": 8.37, "structure_before_relaxing": {"cell_angstrom": [[9.1971, 0.0, 0.0], [-0.0426, 9.197, 0.0], [-2.2886, -2.2992, 8.6136]], "symbols": ["Co", "Pd", "Pd", "Pd", "Sn", "Sn", "Sn", "Sn", "Sn", "Sn", "Sn", "Sn", "Sn", "Sn", "Sn", "Sn", "Pd", "Pd", "Pd", "Pd", "Sn", "Sn", "Sn", "Sn", "Sn", "Sn", "Sn", "Sn", "Sn", "Sn", "Sn", "Sn"], "fractional_positions": [[0.0427, 0.0427, 0.1708], [0.4573, 0.4573, 0.8292], [0.4573, 0.9573, 0.8292], [0.5427, 0.0427, 0.1708], [0.5895, 0.2504, 0.0], [0.4105, 0.7496, 0.0], [0.7496, 0.9105, 0.0], [0.2504, 0.0895, 0.0], [0.83375, 0.16445, 0.3372], [0.16625, 0.83555, 0.6628], [0.33555, 0.16625, 0.6628], [0.66445, 0.83375, 0.3372], [0.33485, 0.00415, 0.3372], [0.66515, 0.99585, 0.6628], [0.49585, 0.66515, 0.6628], [0.50415, 0.33485, 0.3372], [0.5427, 0.5427, 0.1708], [0.9573, 0.9573, 0.8292], [0.9573, 0.4573, 0.8292], [0.0427, 0.5427, 0.1708], [0.0895, 0.7504, 0.0], [0.9105, 0.2496, 0.0], [0.2496, 0.4105, 0.0], [0.7504, 0.5895, 0.0], [0.33375, 0.66445, 0.3372], [0.66625, 0.33555, 0.6628], [0.83555, 0.66625, 0.6628], [0.16445, 0.33375, 0.3372], [0.83485, 0.50415, 0.3372], [0.16515, 0.49585, 0.6628], [0.99585, 0.16515, 0.6628], [0.00415, 0.83485, 0.3372]]}, "structure_after_relaxing": {"cell_angstrom": [[9.1612, -0.0023, 0.0001], [-0.0448, 9.1468, -0.0005], [-2.2791, -2.2866, 8.649]], "symbols": ["Co", "Pd", "Pd", "Pd", "Sn", "Sn", "Sn", "Sn", "Sn", "Sn", "Sn", "Sn", "Sn", "Sn", "Sn", "Sn", "Pd", "Pd", "Pd", "Pd", "Sn", "Sn", "Sn", "Sn", "Sn", "Sn", "Sn", "Sn", "Sn", "Sn", "Sn", "Sn"], "fractional_positions": [[0.04106, 0.0405, 0.16339], [0.45749, 0.45733, 0.82942], [0.4577, 0.95777, 0.8321], [0.54323, 0.04318, 0.17206], [0.58942, 0.24966, 0.00103], [0.4107, 0.75086, 0.00041], [0.7586, 0.91372, 0.00724], [0.24498, 0.08959, 0.00615], [0.84492, 0.15895, 0.32972], [0.16421, 0.83963, 0.66021], [0.33767, 0.16366, 0.663], [0.66199, 0.8364, 0.33738], [0.32044, 0.00583, 0.32931], [0.66624, 0.99437, 0.66463], [0.49477, 0.66769, 0.6635], [0.50582, 0.33265, 0.33702], [0.54245, 0.54308, 0.17117], [0.95696, 0.9571, 0.82782], [0.95854, 0.45882, 0.83279], [0.04282, 0.54282, 0.17261], [0.08991, 0.75866, 0.00675], [0.91393, 0.24466, 0.00746], [0.24899, 0.41096, -0.00017], [0.75109, 0.58908, 0.00091], [0.33382, 0.66237, 0.33685], [0.66576, 0.33701, 0.66377], [0.83814, 0.66431, 0.66385], [0.16077, 0.32204, 0.32974], [0.83362, 0.5053, 0.33689], [0.16612, 0.49137, 0.65948], [0.99327, 0.16827, 0.66367], [0.00457, 0.84234, 0.32985]]}, "additives_sites": "One ordered arrangement, the lowest that the learned potential PET-MAD found on relaxing candidates. It also gave the starting volume.", "unused_percentage": "Where the design's additive is \"none\", nothing is added, and the percentage beside it has no effect.", "run_times": ["search of arrangements with the learned potential PET-MAD (32 atoms): 16 s on 16 vCPUs (Intel Xeon).", "r²SCAN relaxation of the cell (32 atoms): 4,156 s on 16 vCPUs (AMD EPYC).", "r²SCAN relaxation of the cell (32 atoms): 648 s on 60 vCPUs (AMD EPYC).", "r²SCAN bands in the DFT code (32 atoms): 208 s on 60 vCPUs (Intel Xeon)."]}